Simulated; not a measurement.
{"formula": "PbSbS2Cl", "space_group": "P2_1/m", "property": "effective masses", "method": {"name": "r²SCAN+rVV10 without spin–orbit coupling or phonons, as the bare bands' conductivity masses, averaged over each edge's carriers at 300 K", "program": "The DFT code and BoltzTraP2 26.3.1", "known_error": "In our tests against HSE06 with spin–orbit coupling, r²SCAN's mean masses were 8% off for the electrons of 12 semiconductors and 13% off for the holes of nine, which were mostly too light."}, "notes": ["The layers lie in the ab plane.", "A carrier's mass is the harmonic mean over directions.", "The distance to the next band is the least at one k-point, among the states within 0.1 eV of the edge.", "Spin–orbit coupling on its heavy atoms can change the masses markedly.", "Coordinates of k are in the reciprocal axes of the conventional cell."], "caution": "The crystal's structure or ground state is in some doubt; see the notes after the results.", "structure": {"cell": {"a": 5.704, "b": 5.485, "c": 9.175, "beta": 109.95}, "sites": [["Pb", "2e", 0.1757, 0.25, 0.4108], ["Sb", "2e", 0.203, 0.25, 0.9334], ["S", "2e", 0.8994, 0.25, 0.072], ["S", "2e", 0.9088, 0.25, 0.6745], ["Cl", "2e", 0.5905, 0.25, 0.3097]], "relaxed_in": "r²SCAN+rVV10", "starting_structure": "a calculated one from the Alexandria database"}, "values": {"electron_mass_mₑ": 0.34, "electron_masses_by_direction_mₑ": {"along b": 0.12, "at 8° from a": 2.1, "at 8° from the normal to the ab plane": 4.4}, "electron_mass_within_layers_mₑ": 0.23, "electron_density_of_states_mass_mₑ": 1.6, "effective_density_of_conduction_states_at_300_K_per_cm3": 5e+19, "conduction_bottom_at": "near k = (0.49, 0.35, −0.49)", "distance_to_the_next_conduction_band_eV": 0.72, "hole_mass_mₑ": 1.5, "hole_masses_by_direction_mₑ": {"along b": 0.84, "at 3° from a": 1.4, "at 3° from the normal to the ab plane": 6.4}, "hole_mass_within_layers_mₑ": 1.1, "hole_density_of_states_mass_mₑ": 3.2, "effective_density_of_valence_states_at_300_K_per_cm3": 1.4e+20, "valence_top_at": "near k = (0.46, 0, 0.1)", "distance_to_the_next_valence_band_eV": 0.09}, "ground_state": {"method": "r²SCAN+rVV10", "program": "dft", "energy_above_hull_meV_per_atom": 67, "magnetic_order": "none"}, "notes_on_the_results": {"notes": ["The remaining notes are on the crystal's structure and ground state.", "The crystal's relaxation moved far from the starting structure.", "Spin–orbit coupling narrows the gap in r²SCAN+rVV10 little, if at all. In our tests on such compounds of Pb, Bi or Po, that gap was typically 20 to 30% narrower than HSE06's, which may itself be too wide."]}, "run_times": {"this_property": ["r²SCAN+rVV10 single point with band energies, 6 runs (10 atoms, 36 k-points): from 8 s (bands at 66 k-points) to 28 s (bands at 259 k-points) on 16 vCPUs (Intel Xeon), summing to 97 s.", "r²SCAN+rVV10 single point with band energies (10 atoms, 36 k-points, bands at 1 k-point): 9 s on 4 vCPUs (Intel Xeon).", "BoltzTraP2, band interpolation and Boltzmann transport (10 atoms, 6 bands, 737 irreducible k-points): 24 s on 4 vCPUs (AMD EPYC).", "Together these used 28 vCPU-minutes."]}}